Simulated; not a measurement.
{"formula": "Ni", "space_group": "P6_3/mmc", "property": "orbital make-up of the electronic states", "method": {"name": "r²SCAN, with Löwdin's projections of the states", "program": "our DFT code", "known_error": "In our tests on 61 crystals, our DFT code and VASP agreed within 0.05 eV on a centre and 1 point on a share nine times in ten, but another choice of orbitals often changes a share by 10 to 60% of itself, and typically moves a centre by 0.1 eV, or by 0.3 for an early metal's d and 0.7 for a metal's p."}, "notes": ["Our DFT code projects the states on free atoms' orbitals, made orthogonal by Löwdin's method, and our own script averages over energy, so counts and shares are approximate.", "A shell's centre is the mean energy of the middle 80% of its filled states, over all its element's atoms, and its marks are the means around their 10% and 90% points. Its count includes its share of the bonds, so a formally empty shell has one too.", "Energies are from the Fermi level, and states are counted down to −12 eV. A shell may have gaps between its marks, so its centre is a mean and needn't be a level. Weight in a distant band can pull a mark far out, and the centre too.", "Densities of states are of both spins, and are converged to about 5%, except beside narrow peaks and in dips. Those at the Fermi level are averaged over about 0.1 eV, so beside a steep edge they take in its tail.", "The rest of the states lies in shells that aren't named, such as most elements' outer s, or in no orbital, as between the atoms. Most metals' empty p shells aren't projected on, so their neighbours' counts and shares take in part of that weight.", "The remaining notes are on the crystal's structure and ground state.", "A real form can lie above another if it is made at high pressure or temperature. DFT can also misrank two forms, as r²SCAN puts rutile above anatase, and hcp Co above bcc.", "r²SCAN can give a metal moments that are too large, or that the real one lacks, and can choose the wrong order."], "values": {"filled_shells": {"Ni 3d": {"electrons_per_atom": 8.8, "centre_eV": -2.31, "lower_mark_eV": -4.3, "upper_mark_eV": -0.7}}, "states_at_the_fermi_level_per_eV_per_atom": 1.53, "mean_states_per_eV_per_atom_in_ranges_from_the_fermi_level": {"−1.5 to 0 eV": 1.91, "−0.3 to 0 eV": 1.64, "0 to 0.3 eV": 1.32, "0 to 1.5 eV": 0.69}, "shares_at_the_fermi_level_percent": {"Ni 3d": 94, "the rest": 6}, "states_at_the_fermi_level_per_eV_per_atom_of_its_element": {"Ni 3d": 1.45}}, "structure": {"cell": {"a": 2.446, "c": 4.071}, "sites": [["Ni", "2c", "1/3", "2/3", 0.25]], "relaxed_in": "r²SCAN", "starting_structure": "a calculated one from the Materials Project"}, "ground_state": {"method": "r²SCAN", "program": "our DFT code", "energy_above_hull_meV_per_atom": 47, "magnetic_order": "ferromagnetic"}, "notes_on_the_results": {"notes": ["Within 1.5 eV of the Fermi level the density of states, per eV and atom and averaged over about 0.1 eV, is highest (3.16) at −1.00 eV. Within 1.5 eV of the Fermi level it is lowest (0.30) at the upper end of that range.", "The remaining notes are on the crystal's structure and ground state.", "The crystal lies 47 meV per atom above another structure of this formula, a measured one (COD 9013024) in space group Fm-3m."]}, "run_times": {"this_property": ["Our DFT code, r²SCAN single point with density of states (2 atoms, 2,601 k-points, 15,376-point k-mesh for the density of states, spin-polarised): 17 s on 4 vCPUs (AMD EPYC)."]}}